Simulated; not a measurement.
{"formula": "KPuSn2Cl8", "space_group": "P-1", "property": "effective masses", "method": {"name": "r²SCAN+rVV10 without spin–orbit coupling or phonons, as the bare bands' conductivity masses, averaged over each edge's carriers at 300 K", "program": "The DFT code and BoltzTraP2 26.3.1"}, "notes": ["A carrier's mass is the harmonic mean over directions.", "The distance to the next band is the least at one k-point, among the states within 0.1 eV of the edge.", "A density-of-states mass is that of one band with both spins which would hold as many carriers.", "The moments are held in their order, which a real crystal may have lost at 300 K. Another order, even of nearly the same energy, can halve or double a heavy mass.", "Values are capped at 50 mₑ. A heavier mass is only rough, and the interpolation's noise can make it far too light.", "In reality an actinide's 5f bands are much changed by spin–orbit coupling and by correlation, which are left out, so the figures for any edge that is made of them are only a rough guide.", "Coordinates of k are in the reciprocal axes of the conventional cell.", "The remaining notes are on the crystal's structure and ground state.", "A partly filled 5f shell has several states in r²SCAN, and a calculation can end in one that is up to 0.1 eV per atom above the lowest, with another gap and another ranking of the magnetic orders.", "r²SCAN puts the filled 5f levels of plutonium too high and the empty ones too low, so the real gap may be much wider than r²SCAN's, as it was by 1.5 to 2 eV in our tests of three dioxides.", "With spin–orbit coupling a gap in r²SCAN+rVV10 is usually too narrow, so it needn't be nearer the real one than the gap without.", "r²SCAN+rVV10 can choose the wrong magnetic order, or give one to a crystal that really has none."], "caution": "Some of these results are doubtful; see the notes after them.", "structure": {"cell": {"a": 5.965, "b": 6.706, "c": 9.13, "alpha": 86.59, "beta": 88.27, "gamma": 89.82}, "sites": [["K", "1a", 0, 0, 0], ["Pu", "1b", 0, 0, 0.5], ["Sn", "2i", 0.5302, 0.501, 0.2432], ["Cl", "2i", 0.2185, 0.8183, 0.2778], ["Cl", "2i", 0.2547, 0.3384, 0.4573], ["Cl", "2i", 0.2727, 0.88, 0.7244], ["Cl", "2i", 0.2594, 0.3738, 0.0625]], "relaxed_in": "r²SCAN+rVV10", "starting_structure": "a calculated one from the Alexandria database"}, "values": {"electron_mass_mₑ": 11, "electron_masses_by_direction_mₑ": {"along [1−10]": 4.0, "at 13° from [110]": "over 50", "at 10° from the normal to the ab plane": "over 50"}, "electron_density_of_states_mass_mₑ": 8.4, "effective_density_of_conduction_states_at_300_K_per_cm3": 6.1e+20, "conduction_bottom_at": "zone-boundary point k = (0.5, 0.5, 0.5)", "distance_to_the_next_conduction_band_of_its_spin_eV": 0.01, "distance_to_the_conduction_bottom_of_the_other_spin_eV": 1.53, "hole_mass_mₑ": "over 50", "hole_masses_by_direction_mₑ": {"at 13° from the normal to the ac plane": "over 50", "at 13° from the normal to the bc plane": "over 50", "at 6° from c": "over 50"}, "hole_density_of_states_mass_mₑ": 20, "effective_density_of_valence_states_at_300_K_per_cm3": 2.3e+21, "valence_top_at": "Γ", "distance_to_the_next_valence_band_of_its_spin_eV": 0.12, "distance_to_the_valence_top_of_the_other_spin_eV": 1.08}, "ground_state": {"method": "r²SCAN+rVV10", "program": "dft", "energy_above_hull_meV_per_atom": 65, "magnetic_order": "ferromagnetic", "kind_of_order_is_decided_in_this_method": false}, "notes_on_the_results": {"notes": ["Electrons, whose edge lies at the zone-boundary point k = (0.5, 0.5, 0.5): 3.97 mₑ along [1−10], 89 at 13° from [110] and 110 at 10° from the normal to the ab plane, with a harmonic mean of 11.0. Their density-of-states mass, that of one band with both spins which would hold as many carriers as all their valleys do, is 8.43 mₑ. At the edge's own wavevector, the next band of its spin lies 0.11 eV higher. Among the states within 0.1 eV of the edge, that vertical distance falls to about 0.01 eV. The other spin's edge lies about 1.53 eV higher.", "The valence band comes within 0.02 eV of its top at the zone-boundary point k = (0.5, 0.5, 0.5) too.", "Holes, whose edge lies at Γ: 2600 mₑ at 13° from the normal to the ac plane, 4200 at 13° from the normal to the bc plane and 11000 at 6° from c, with a harmonic mean of 4200. Their band comes within 0.02 eV of that edge at the zone-boundary point k = (0.5, 0.5, 0.5), where the gap counts as direct. Their density-of-states mass, that of one band with both spins which would hold as many carriers as all their valleys do, is 20.1 mₑ. At the edge's own wavevector, the next band of its spin lies 0.14 eV lower. Among the states within 0.1 eV of the edge, that vertical distance falls to about 0.12 eV. The other spin's edge lies about 1.08 eV lower.", "HSE06 puts the valence top at zone-boundary point k = (0, 0, 0.5), so the holes' masses may differ from these.", "The gap of these bands, 1.09 eV, is well under HSE06's, 3.32, so their edges may be other states than the real ones, or have other shapes.", "The remaining notes are on the crystal's structure and ground state.", "The ground state's moments on plutonium are the spins alone, without the orbital moments that spin–orbit coupling brings. The real moments on plutonium, and their order, may be quite different, or they may vanish.", "The magnetic order is undecided, since the lowest states are too close to rank with confidence."], "on_the_method": {"known_error": "We have no test on magnets or on bands as narrow as its electrons' and holes', whose masses depend strongly on the functional, and whose real carriers often hop as small polarons."}}, "run_times": {"this_property": ["r²SCAN+rVV10 single point with band energies, 4 runs (12 atoms, 120 k-points, spin-polarised): from 3.6 min (bands at 74 k-points) to 5.2 min (bands at 320 k-points) on 16 vCPUs (Intel Xeon), summing to 17 min.", "BoltzTraP2, band interpolation and Boltzmann transport (12 atoms, 5 bands, 336 irreducible k-points): 2 s on 4 vCPUs (AMD EPYC).", "Together these used 4.5 vCPU-hours."]}}